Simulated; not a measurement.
{"formula": "Rb3YNp2S6", "space_group": "C2/m", "property": "orbital make-up of the electronic states", "method": {"name": "r²SCAN+rVV10, with Löwdin's projections of the states", "program": "our DFT code", "known_error": "In our tests on 61 crystals, our DFT code and VASP agreed within 0.05 eV on a centre and 1 point on a share nine times in ten, but another choice of orbitals often changes a share by 10 to 60% of itself, and typically moves a centre by 0.1 eV, or by 0.3 for an early metal's d and 0.7 for a metal's p."}, "notes": ["Our DFT code projects the states on free atoms' orbitals, made orthogonal by Löwdin's method, and our own script averages over energy, so counts and shares are approximate.", "A shell's centre is the mean energy of the middle 80% of its filled states, over all its element's atoms, and its marks are the means around their 10% and 90% points. Its count includes its share of the bonds, so a formally empty shell has one too.", "Energies are from the valence-band top, and states are counted down to −12 eV, or −17 for Rb 4p, Y 4d, Np 6d and S 3p. A shell may have gaps between its marks, so its centre is a mean and needn't be a level. Weight in a distant band can pull a mark far out, and the centre too.", "In reality the 5f states of Np are much changed by spin–orbit coupling and by correlation, which are left out, so their figures are only a rough guide.", "The shares of the highest filled and the lowest empty state are means over any states that are degenerate with them. Those within 0.3 eV can differ, since a flatter band nearby can outweigh that state.", "The rest of the states lies in shells that aren't named, such as most elements' outer s, or in no orbital, as between the atoms. Most metals' empty p shells aren't projected on, so their neighbours' counts and shares take in part of that weight.", "The d shells of Y and Np are wide enough to take in part of the neighbours' states, so their weight in the filled states can be too high.", "These states are calculated without spin–orbit coupling, which would split Rb 4p.", "The remaining notes are on the crystal's structure and ground state.", "A partly filled 5f shell has several states in r²SCAN, and a calculation can end in one that is up to 0.1 eV per atom above the lowest, with another gap and another ranking of the magnetic orders.", "The ground state's moments on neptunium are the spins alone, without the orbital moments that spin–orbit coupling brings. The real moments on neptunium, and their order, may be quite different, or they may vanish.", "r²SCAN puts the filled 5f levels of neptunium too high and the empty ones too low, so the real gap may be much wider than r²SCAN's.", "The ground state's two gaps alone don't show whether spin–orbit coupling has inverted the bands.", "With spin–orbit coupling a gap in r²SCAN+rVV10 is usually too narrow, unless the bands are inverted, so it needn't be nearer the real one than the gap without.", "r²SCAN+rVV10 can choose the wrong magnetic order, or give one to a crystal that really has none."], "caution": "The crystal's structure or ground state is in some doubt; see the notes after the results.", "values": {"filled_shells": {"Rb 4p": {"electrons_per_atom": 6.0, "centre_eV": -11.94, "lower_mark_eV": -12.6, "upper_mark_eV": -11.7}, "Y 4d": {"electrons_per_atom": 1.7, "centre_eV": null, "lower_mark_eV": null, "upper_mark_eV": -2.3}, "Np 6d": {"electrons_per_atom": 1.9, "centre_eV": null, "lower_mark_eV": null, "upper_mark_eV": -2.7}, "Np 5f": {"electrons_per_atom": 4.2, "centre_eV": -0.7, "lower_mark_eV": -2.2, "upper_mark_eV": -0.3}, "S 3p": {"electrons_per_atom": 4.8, "centre_eV": -3.24, "lower_mark_eV": -4.3, "upper_mark_eV": -2.4}}, "shares_within_0.3_eV_of_the_valence_band_top_percent": {"Np 5f": 78, "S 3p": 16, "Np 6d": 2, "Y 4d": 2, "the rest": 2}, "shares_within_0.3_eV_of_the_conduction_band_bottom_percent": {"Np 6d": 47, "Y 4d": 20, "S 3p": 9, "Np 5f": 4, "the rest": 20}, "shares_of_the_highest_filled_state_percent": {"Np 5f": 69, "S 3p": 28, "Np 6d": 2, "the rest": 1}, "shares_of_the_lowest_empty_state_percent": {"Np 6d": 50, "Y 4d": 21, "S 3p": 7, "the rest": 21}, "other_spins_edge_below_the_valence_band_top_eV": 2.12, "other_spins_edge_above_the_conduction_band_bottom_eV": 0.34, "top_and_bottom_have_opposite_spins": false}, "structure": {"cell": {"a": 7.157, "b": 12.395, "c": 7.961, "beta": 107.44}, "sites": [["Rb", "2a", 0, 0, 0], ["Rb", "4g", 0, 0.3326, 0], ["Y", "2d", 0, 0.5, 0.5], ["Np", "4h", 0, 0.1666, 0.5], ["S", "4i", 0.2384, 0, 0.6959], ["S", "8j", 0.2287, 0.3366, 0.6956]], "relaxed_in": "r²SCAN+rVV10", "starting_structure": "a calculated one from the Alexandria database"}, "ground_state": {"method": "r²SCAN+rVV10", "program": "our DFT code", "energy_above_hull_meV_per_atom": 0, "magnetic_order": "ferromagnetic", "kind_of_order_is_decided_in_this_method": false}, "notes_on_the_results": {"notes": ["Part of Y 4d lies far down, among the s bands, which pull its lower mark down to −12.5 eV, and can pull its centre too, which comes out at −4.35 eV, so neither is given as a value.", "Part of Np 6d lies far down, among the s bands, which pull its lower mark down to −13.1 eV, and can pull its centre too, which comes out at −4.97 eV, so neither is given as a value.", "The highest energy at which Rb 4p holds most of the states is −11.41 eV, and the next band begins 6.45 eV above that.", "The remaining notes are on the crystal's structure and ground state.", "The magnetic order is undecided, since the lowest states are too close to rank with confidence.", "The gap depends on the order: in r²SCAN+rVV10 and on the same k-points, another state, with opposed spins and no net moment, has a gap that is 0.14 eV wider."]}, "run_times": {"this_property": ["Our DFT code, r²SCAN+rVV10 single point with density of states (12 atoms, 100 k-points, 800-point k-mesh for the density of states, spin-polarised): 2.0 min on 16 vCPUs (Intel Xeon)."]}}